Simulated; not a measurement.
{"series": "Core levels after adsorption of CO on bare silicides and aluminides", "what_changes": "the compound", "about": "These values are gathered from the members' own records, and the series may have further members that aren't given here. A pair of members is compared in the methods that have both. The methods disagree on it if two put it in opposite orders, each by more than any stated margin, and it's otherwise too close to tell if one is within that margin. Signs are counted likewise. A percentage is null where the mean size is within the margin. Agreement between methods doesn't show that they're right.", "quantities": [{"quantity": "O 1s binding energy from the Fermi level, in eV", "methods_and_checks": ["Plane-wave PAW DFT in VASP 6.6.1, as the difference of total energies with and without a core hole, corrected on a surface for the hole's periodic images. Each functional takes the same structure, which r²SCAN+rVV10 in our DFT code relaxed, mostly from a learned potential's proposal. Each element's binding energies are tied to one measured line, so the functionals' agreement on their size shows little, and it's their changes between members that test them. The runs have a frozen core, and on our test molecules r²SCAN's 2p shifts of Al, Si, P and S were on average 6 to 7% larger than all-electron PySCF's, by up to 0.6 eV, and some metals' were off by as large a share or more. A small shift whose initial- and final-state parts nearly cancel can be off by a larger one. A member with unlike atoms of an element gives the sort that its note names. Unless the quantity names an element, that atom can be of another element from one member to the next, as the one that binds comes first. Outside metals each face has its own zero, its vacuum level, so a change of binding energy between faces includes that of their potentials, and spectra wouldn't show it as it stands. Members can differ in their site and coverage, and their own records have the known errors."], "members": [{"member": "bare C54-TiSi₂(001)", "note": "1s of O in CO, bonded to C, and to Ti of the surface; its sort is unchecked against measurements", "r²SCAN": 530.59, "RPBE": 530.63, "PBEsol": 530.79}, {"member": "bare CoSi₂(111), ending in a Si–Co–Si trilayer", "note": "1s of O in CO, bonded to C; its sort is unchecked against measurements", "r²SCAN": 531.94, "RPBE": 531.94, "PBEsol": 532.03}, {"member": "bare NiSi(010), in the setting Pnma, whose b is the shortest axis", "note": "1s of O in CO, bonded to C; its sort is unchecked against measurements", "r²SCAN": 532.78, "RPBE": 532.71, "PBEsol": 532.8}, {"member": "bare NiAl(110)", "note": "1s of O in CO, bonded to C; its sort is unchecked against measurements", "r²SCAN": 532.39, "RPBE": 532.35, "PBEsol": 532.44}, {"member": "bare RuAl(110)", "note": "1s of O in CO, bonded to C; its sort is unchecked against measurements", "r²SCAN": 531.74, "RPBE": 531.74, "PBEsol": 531.82}], "agreement": {"margin": 0.1, "all methods": {"on_each_member's_sign": {"agree": 5, "disagree": 0}, "on_each_pair's_order": {"agree": 10, "disagree": 0}}, "RPBE against r²SCAN": {"on_each_member's_sign": {"agree": 5, "disagree": 0}, "on_each_pair's_order": {"agree": 10, "disagree": 0}, "mean_difference": -0.014, "mean_absolute_difference_as_percent_of_the_mean_size": 0.0, "mean_absolute_difference_in_changes_between_members_as_percent_of_their_mean_size": 5.2}, "PBEsol against r²SCAN": {"on_each_member's_sign": {"agree": 5, "disagree": 0}, "on_each_pair's_order": {"agree": 10, "disagree": 0}, "mean_difference": 0.088, "mean_absolute_difference_as_percent_of_the_mean_size": 0.0, "mean_absolute_difference_in_changes_between_members_as_percent_of_their_mean_size": 8.0}}}, {"quantity": "shift from free CO's O bonded to C, in eV", "methods_and_checks": ["Plane-wave PAW DFT in VASP 6.6.1, as the difference of total energies with and without a core hole, corrected on a surface for the hole's periodic images. Each functional takes the same structure, which r²SCAN+rVV10 in our DFT code relaxed, mostly from a learned potential's proposal. Each element's binding energies are tied to one measured line, so the functionals' agreement on their size shows little, and it's their changes between members that test them. The runs have a frozen core, and on our test molecules r²SCAN's 2p shifts of Al, Si, P and S were on average 6 to 7% larger than all-electron PySCF's, by up to 0.6 eV, and some metals' were off by as large a share or more. A small shift whose initial- and final-state parts nearly cancel can be off by a larger one. A member with unlike atoms of an element gives the sort that its note names. Unless the quantity names an element, that atom can be of another element from one member to the next, as the one that binds comes first. Outside metals each face has its own zero, its vacuum level, so a change of binding energy between faces includes that of their potentials, and spectra wouldn't show it as it stands. Members can differ in their site and coverage, and their own records have the known errors."], "members": [{"member": "bare C54-TiSi₂(001)", "note": "1s of O in CO, bonded to C, and to Ti of the surface; counted from free CO's O bonded to C; its sort is unchecked against measurements", "r²SCAN": -8.3, "RPBE": -8.27, "PBEsol": -8.11}, {"member": "bare CoSi₂(111), ending in a Si–Co–Si trilayer", "note": "1s of O in CO, bonded to C; counted from free CO's O bonded to C; its sort is unchecked against measurements", "r²SCAN": -5.42, "RPBE": -5.56, "PBEsol": -5.51}, {"member": "bare NiSi(010), in the setting Pnma, whose b is the shortest axis", "note": "1s of O in CO, bonded to C; counted from free CO's O bonded to C; its sort is unchecked against measurements", "r²SCAN": -5.15, "RPBE": -5.3, "PBEsol": -5.21}, {"member": "bare NiAl(110)", "note": "1s of O in CO, bonded to C; counted from free CO's O bonded to C; its sort is unchecked against measurements", "r²SCAN": -5.43, "RPBE": -5.59, "PBEsol": -5.49}, {"member": "bare RuAl(110)", "note": "1s of O in CO, bonded to C; counted from free CO's O bonded to C; its sort is unchecked against measurements", "r²SCAN": -6.17, "RPBE": -6.23, "PBEsol": -6.12}], "agreement": {"margin": 0.1, "all methods": {"on_each_member's_sign": {"agree": 5, "disagree": 0}, "on_each_pair's_order": {"agree": 9, "disagree": 0, "too_close_to_tell": 1}}, "RPBE against r²SCAN": {"on_each_member's_sign": {"agree": 5, "disagree": 0}, "on_each_pair's_order": {"agree": 9, "disagree": 0, "too_close_to_tell": 1}, "mean_difference": -0.096, "mean_absolute_difference_as_percent_of_the_mean_size": 1.8, "mean_absolute_difference_in_changes_between_members_as_percent_of_their_mean_size": 6.7}, "PBEsol against r²SCAN": {"on_each_member's_sign": {"agree": 5, "disagree": 0}, "on_each_pair's_order": {"agree": 9, "disagree": 0, "too_close_to_tell": 1}, "mean_difference": 0.006, "mean_absolute_difference_as_percent_of_the_mean_size": 1.5, "mean_absolute_difference_in_changes_between_members_as_percent_of_their_mean_size": 9.5}}}, {"quantity": "C 1s binding energy from the Fermi level, in eV", "methods_and_checks": ["Plane-wave PAW DFT in VASP 6.6.1, as the difference of total energies with and without a core hole, corrected on a surface for the hole's periodic images. Each functional takes the same structure, which r²SCAN+rVV10 in our DFT code relaxed, mostly from a learned potential's proposal. Each element's binding energies are tied to one measured line, so the functionals' agreement on their size shows little, and it's their changes between members that test them. The runs have a frozen core, and on our test molecules r²SCAN's 2p shifts of Al, Si, P and S were on average 6 to 7% larger than all-electron PySCF's, by up to 0.6 eV, and some metals' were off by as large a share or more. A small shift whose initial- and final-state parts nearly cancel can be off by a larger one. A member with unlike atoms of an element gives the sort that its note names. Unless the quantity names an element, that atom can be of another element from one member to the next, as the one that binds comes first. Outside metals each face has its own zero, its vacuum level, so a change of binding energy between faces includes that of their potentials, and spectra wouldn't show it as it stands. Members can differ in their site and coverage, and their own records have the known errors."], "members": [{"member": "bare C54-TiSi₂(001)", "note": "1s of C in CO, bonded to O, and to 2 Si and Ti of the surface; its sort is unchecked against measurements", "r²SCAN": 283.98, "RPBE": 284.01, "PBEsol": 284.21}, {"member": "bare CoSi₂(111), ending in a Si–Co–Si trilayer", "note": "1s of C in CO, bonded to O, and to Co of the surface; its sort is unchecked against measurements", "r²SCAN": 285.99, "RPBE": 285.85, "PBEsol": 286.05}, {"member": "bare NiSi(010), in the setting Pnma, whose b is the shortest axis", "note": "1s of C in CO, bonded to O, and to Ni of the surface; its sort is unchecked against measurements", "r²SCAN": 286.21, "RPBE": 286.02, "PBEsol": 286.24}, {"member": "bare NiAl(110)", "note": "1s of C in CO, bonded to O, and to Ni of the surface; its sort is unchecked against measurements", "r²SCAN": 286.17, "RPBE": 286.0, "PBEsol": 286.21}, {"member": "bare RuAl(110)", "note": "1s of C in CO, bonded to O, and to Ru of the surface; its sort is unchecked against measurements", "r²SCAN": 285.62, "RPBE": 285.49, "PBEsol": 285.69}], "agreement": {"margin": 0.1, "all methods": {"on_each_member's_sign": {"agree": 5, "disagree": 0}, "on_each_pair's_order": {"agree": 9, "disagree": 0, "too_close_to_tell": 1}}, "RPBE against r²SCAN": {"on_each_member's_sign": {"agree": 5, "disagree": 0}, "on_each_pair's_order": {"agree": 9, "disagree": 0, "too_close_to_tell": 1}, "mean_difference": -0.12, "mean_absolute_difference_as_percent_of_the_mean_size": 0.0, "mean_absolute_difference_in_changes_between_members_as_percent_of_their_mean_size": 9.6}, "PBEsol against r²SCAN": {"on_each_member's_sign": {"agree": 5, "disagree": 0}, "on_each_pair's_order": {"agree": 9, "disagree": 0, "too_close_to_tell": 1}, "mean_difference": 0.086, "mean_absolute_difference_as_percent_of_the_mean_size": 0.0, "mean_absolute_difference_in_changes_between_members_as_percent_of_their_mean_size": 8.6}}}, {"quantity": "shift from free CO's C bonded to O, in eV", "methods_and_checks": ["Plane-wave PAW DFT in VASP 6.6.1, as the difference of total energies with and without a core hole, corrected on a surface for the hole's periodic images. Each functional takes the same structure, which r²SCAN+rVV10 in our DFT code relaxed, mostly from a learned potential's proposal. Each element's binding energies are tied to one measured line, so the functionals' agreement on their size shows little, and it's their changes between members that test them. The runs have a frozen core, and on our test molecules r²SCAN's 2p shifts of Al, Si, P and S were on average 6 to 7% larger than all-electron PySCF's, by up to 0.6 eV, and some metals' were off by as large a share or more. A small shift whose initial- and final-state parts nearly cancel can be off by a larger one. A member with unlike atoms of an element gives the sort that its note names. Unless the quantity names an element, that atom can be of another element from one member to the next, as the one that binds comes first. Outside metals each face has its own zero, its vacuum level, so a change of binding energy between faces includes that of their potentials, and spectra wouldn't show it as it stands. Members can differ in their site and coverage, and their own records have the known errors."], "members": [{"member": "bare C54-TiSi₂(001)", "note": "1s of C in CO, bonded to O, and to 2 Si and Ti of the surface; counted from free CO's C bonded to O; its sort is unchecked against measurements", "r²SCAN": -8.6, "RPBE": -8.44, "PBEsol": -8.33}, {"member": "bare CoSi₂(111), ending in a Si–Co–Si trilayer", "note": "1s of C in CO, bonded to O, and to Co of the surface; counted from free CO's C bonded to O; its sort is unchecked against measurements", "r²SCAN": -5.05, "RPBE": -5.21, "PBEsol": -5.14}, {"member": "bare NiSi(010), in the setting Pnma, whose b is the shortest axis", "note": "1s of C in CO, bonded to O, and to Ni of the surface; counted from free CO's C bonded to O; its sort is unchecked against measurements", "r²SCAN": -5.41, "RPBE": -5.56, "PBEsol": -5.42}, {"member": "bare NiAl(110)", "note": "1s of C in CO, bonded to O, and to Ni of the surface; counted from free CO's C bonded to O; its sort is unchecked against measurements", "r²SCAN": -5.35, "RPBE": -5.5, "PBEsol": -5.37}, {"member": "bare RuAl(110)", "note": "1s of C in CO, bonded to O, and to Ru of the surface; counted from free CO's C bonded to O; its sort is unchecked against measurements", "r²SCAN": -5.97, "RPBE": -6.04, "PBEsol": -5.9}], "agreement": {"margin": 0.1, "all methods": {"on_each_member's_sign": {"agree": 5, "disagree": 0}, "on_each_pair's_order": {"agree": 9, "disagree": 0, "too_close_to_tell": 1}}, "RPBE against r²SCAN": {"on_each_member's_sign": {"agree": 5, "disagree": 0}, "on_each_pair's_order": {"agree": 9, "disagree": 0, "too_close_to_tell": 1}, "mean_difference": -0.074, "mean_absolute_difference_as_percent_of_the_mean_size": 2.3, "mean_absolute_difference_in_changes_between_members_as_percent_of_their_mean_size": 9.3}, "PBEsol against r²SCAN": {"on_each_member's_sign": {"agree": 5, "disagree": 0}, "on_each_pair's_order": {"agree": 9, "disagree": 0, "too_close_to_tell": 1}, "mean_difference": 0.044, "mean_absolute_difference_as_percent_of_the_mean_size": 1.5, "mean_absolute_difference_in_changes_between_members_as_percent_of_their_mean_size": 10.5}}}, {"quantity": "shift from the substrate's own line, of a surface atom that the species has changed, in eV", "methods_and_checks": ["Plane-wave PAW DFT in VASP 6.6.1, as the difference of total energies with and without a core hole, corrected on a surface for the hole's periodic images. Each functional takes the same structure, which r²SCAN+rVV10 in our DFT code relaxed, mostly from a learned potential's proposal. Each element's binding energies are tied to one measured line, so the functionals' agreement on their size shows little, and it's their changes between members that test them. The runs have a frozen core, and on our test molecules r²SCAN's 2p shifts of Al, Si, P and S were on average 6 to 7% larger than all-electron PySCF's, by up to 0.6 eV, and some metals' were off by as large a share or more. A small shift whose initial- and final-state parts nearly cancel can be off by a larger one. A member with unlike atoms of an element gives the sort that its note names. Unless the quantity names an element, that atom can be of another element from one member to the next, as the one that binds comes first. Outside metals each face has its own zero, its vacuum level, so a change of binding energy between faces includes that of their potentials, and spectra wouldn't show it as it stands. Members can differ in their site and coverage, and their own records have the known errors."], "members": [{"member": "bare C54-TiSi₂(001)", "note": "2p3/2 of surface Ti bonded to 6 Si, and to O and C of the species; its sort is unchecked against measurements", "r²SCAN": 0.75, "RPBE": 0.69, "PBEsol": 0.69}, {"member": "bare CoSi₂(111), ending in a Si–Co–Si trilayer", "note": "2p3/2 of surface Co bonded to 7 Si, and to C of the species; its sort is unchecked against measurements", "r²SCAN": 0.49, "RPBE": 0.46, "PBEsol": 0.46}, {"member": "bare NiSi(010), in the setting Pnma, whose b is the shortest axis", "note": "2p3/2 of surface Ni bonded to 4 Si, and to C of the species; its sort is unchecked against measurements", "r²SCAN": -0.05, "RPBE": -0.03, "PBEsol": -0.03}, {"member": "bare NiAl(110)", "note": "2p3/2 of surface Ni bonded to 6 Al and 4 Ni, and to C of the species; its sort is unchecked against measurements", "r²SCAN": 0.84, "RPBE": 0.79, "PBEsol": 0.77}, {"member": "bare RuAl(110)", "note": "3d5/2 of surface Ru bonded to 6 Al and 4 Ru, and to C of the species; its sort is unchecked against measurements", "r²SCAN": 0.59, "RPBE": 0.55, "PBEsol": 0.52}], "agreement": {"margin": 0.1, "all methods": {"on_each_member's_sign": {"agree": 4, "disagree": 0, "too_close_to_tell": 1}, "on_each_pair's_order": {"agree": 8, "disagree": 0, "too_close_to_tell": 2}}, "RPBE against r²SCAN": {"on_each_member's_sign": {"agree": 4, "disagree": 0, "too_close_to_tell": 1}, "on_each_pair's_order": {"agree": 8, "disagree": 0, "too_close_to_tell": 2}, "mean_difference": -0.032, "mean_absolute_difference_as_percent_of_the_mean_size": 7.4, "mean_absolute_difference_in_changes_between_members_as_percent_of_their_mean_size": 8.8}, "PBEsol against r²SCAN": {"on_each_member's_sign": {"agree": 4, "disagree": 0, "too_close_to_tell": 1}, "on_each_pair's_order": {"agree": 8, "disagree": 0, "too_close_to_tell": 2}, "mean_difference": -0.042, "mean_absolute_difference_as_percent_of_the_mean_size": 9.2, "mean_absolute_difference_in_changes_between_members_as_percent_of_their_mean_size": 10.8}}}]}